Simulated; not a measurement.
{"formula": "MnNb2O6", "space_group": "C2/m", "property": "band gap", "method": {"name": "HSE06, without phonons or spin–orbit coupling", "program": "dft", "known_error": "In our tests on 44 magnetic insulators of 3d metals, HSE06 missed the measured gap, mostly an edge of absorption, by 0.7 eV on average, and was usually too wide."}, "notes": ["Whether the gap is direct is judged in the zone of the magnetic cell, which is twice as large as the crystal's primitive cell and folds its bands.", "Excitations within a partly filled d shell can absorb light far below this gap.", "The remaining notes are on the crystal's structure and ground state.", "r²SCAN+U can choose the wrong magnetic order, or give one to a crystal that really has none."], "values": {"band_gap_eV": 3.77, "gap_type": "indirect", "least_direct_gap_eV": 3.84, "sizes_of_the_largest_moments_within_atomic_spheres_μB": {"Mn": 4.21}}, "structure": {"cell": {"a": 9.902, "b": 3.768, "c": 6.8, "beta": 115.3}, "sites": [["Mn", "2a", 0, 0, 0], ["Nb", "4i", 0.1819, 0, 0.6422], ["O", "4i", 0.017, 0, 0.7036], ["O", "4i", 0.3027, 0, 0.4322], ["O", "4i", 0.3452, 0, 0.8992]], "relaxed_in": "r²SCAN+U (U = 1.7 eV on Mn)", "starting_structure": "a calculated one from the Open Quantum Materials Database"}, "ground_state": {"method": "r²SCAN+U", "program": "dft", "energy_above_hull_meV_per_atom": 44, "band_gap_eV": 2.83, "magnetic_order": "antiferromagnetic"}, "notes_on_the_results": {"notes": ["The remaining notes are on the crystal's structure and ground state.", "The crystal lies 44 meV per atom above another structure of this formula, a measured one (COD 8103682) in space group Pbcn."]}, "run_times": {"this_property": ["HSE06 single point with band energies (18 atoms, 36 k-points, bands at 7 k-points, spin-polarised): 26 s on 16 vCPUs (AMD EPYC)."]}}